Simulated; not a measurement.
{"defect": "a dangling bond on Si, backed by three N", "passivant": "H", "place": "2.0 Å into the amorphous Si₃N₄ from interface 1, Si₃N₄ under SiO₂", "stack": "SiO₂ on Si₃N₄", "series": ["one dangling bond's passivants (at H95, a dangling bond on Si, backed by three N) in a stack of SiO₂ on Si₃N₄, by the passivant", "H on the dangling bonds in a stack of SiO₂ on Si₃N₄"], "model": "The clean cell has 264 atoms and is 11.3 × 11.3 Å in the plane. It repeats 14 Å of amorphous Si₃N₄ and 12 Å of amorphous SiO₂, with no vacuum. The two glasses are one small, fully bonded network, of about 2.8 g/cm³ in the nitride and 2.3 in the oxide. 7% of the nitride's atoms are H, which its band edges and permittivity leave out. The cell is one of 48 networks that were annealed by switching bonds under a model of springs, with 11 H atoms on chosen sorts of site. The learned potential PET-MAD relaxed the lowest, and r²SCAN chose among eight for a low energy, a clean gap and a usual density. The cell was aged until 47 anneals and pushes with PET-MAD proposed nothing that r²SCAN put 0.01 eV lower. r²SCAN then relaxed its atoms and its period. A real interface has many local structures, and this is only one.", "method": "Plane-wave PAW DFT in our DFT code, with waves that fade out about a cutoff of 510 eV and end at 561, the one k-point (¼, ¼, ¼) and 0.01 eV of Gaussian smearing. The meta-GGA r²SCAN and the screened hybrid HSE06 each relaxed all the atoms, at a fixed lattice. The learned potential PET-MAD, which knows no charge, relaxed 12 starts of the bare defect and 13 with the passivant, and proposed their forms. Rough neutral single points, and then the relaxed states' orbitals, suggested which charges could be stable with the Fermi level between about -0.3 and 4.7 eV on HSE06's scale below. No charge past ±4 was tried, nor past ±2 in a cell that differs from the clean one only by an O atom or an added H. r²SCAN relaxed the likeliest forms, and any that were built by rule, with the charge +1, 0 or −1 when bare and 0 with the passivant. In each charge that the passivated one held, it also relaxed any new form among the lowest two that another learned potential found from those forms and 32 or more distortions. HSE06 relaxed the lowest of them, and further starts. Each charge's lowest state was then solved again with a free spin and a search for lower electronic states. A charge counts only if it stays at the defect, and its periodic images are removed by this study's own solution of Komsa and Pasquarello's model for layered dielectrics. The single points are only of the charges that HSE06 holds. So small a cell can't show a shallow level. A layer's band edges are calculated apart, in the same functional on a k-mesh, and lined up by the potential at its inner atoms. They are the bulk material's, and lack a thin layer's confinement, though a monolayer's are those of the lone sheet. A crystal's have r²SCAN's shift from spin–orbit coupling, which nothing else has, and a glass's lie in the tails of its bands. No energy has vibrations or temperature.", "known_errors": "Against 10 measured activation energies of H₂'s reaction with dangling bonds and of the H's loss, with zero-point terms, HSE06 was 0.35 eV off on average (16% of their size). That missed our marks, but beat predicting no change between like cases. The others' mean misses were: HISS 0.36 eV (17%), r²SCAN 0.39 eV (18%). At the Si and Ge of a channel, its barriers counted from H₂ in the gas were on average 0.33 eV too low (21%), and its energies to free an H atom 0.48 eV too high (18%). Some of the measured barriers count from H₂ dissolved in the oxide, which could move that first error by 0.1 eV (6%) either way. Those are all in Si, SiGe, SiC or SiO₂, and no other material's, passivant's or step's energy was checked. r²SCAN's anharmonic X–H stretches were on average 2.6% from 12 measured ones, some of them on free surfaces. That failed our check, as it did no better between like cases than predicting no change. Against 10 measured levels of dangling bonds at Si and SiC under SiO₂, HSE06 was 0.58 eV off on average (28% of the gap). That failed our check, as it did no better between like cases than predicting no change. On Si its +1/0 levels were on average 0.31 eV too low (28%), and its 0/−1 levels 0.13 eV too high (12%). On SiC those of a C adatom over a second-layer C, which may not be the measured centre, were 2.01 eV too high (62%). Against 46 measured levels of main-group defects in bulk crystals, placed in the middle of such stacks' channels, HSE06 gave a value for 43, and was 0.13 eV off on average (7% of the gap). That missed our marks, but beat predicting no change between like cases. Against 24 measured levels of transition metals placed likewise, HSE06 was 0.18 eV off on average (13% of the gap). That passed our check. Against 9 measured levels in insulators, which are less surely assigned, HSE06 gave a value for 7, and was 0.54 eV off on average (8% of the insulator's calculated gap), mostly too low. That missed our marks, but beat predicting no change between like cases. Against 36 measured valence offsets at insulators, HSE06 was 0.73 eV off on average (36% of their size), mostly too low. That missed our marks, but beat predicting no change between like cases. HSE06's isotropic hyperfine couplings were a median of 22% from 9 measured ones. That missed our marks, but beat predicting no change between like cases. This stack's HSE06 barrier for holes from amorphous Si₃N₄ into amorphous SiO₂, as a mean over its interfaces, is 0.28 eV (11%) under one laboratory's measurement. At the nitride's K centre (a dangling bond on Si with three N behind it), HSE06 had the neutral's spin on that Si, as measured, at 6 of 6 sites, and the measured negative U at 2 of 6 sites (with no value at 1). The mean of its two levels was 1.22 eV too low (27% of the gap). This is no independent check. A 4×4 k-mesh moved r²SCAN's formation energies of seven defects by up to 0.03 eV (about 1%) in a stack on Si that is 12 Å wide, and a Si vacancy's by 0.18 eV (about 5%) in one of 11 Å. The search for forms had one round unless the method says two, and it can miss a lower one, above all in a glass. After one round, a harder search put some charge over 0.1 eV lower in r²SCAN in 18 of 70 random defects, by 0.55 eV on average (19% of those formation energies) and up to 1.3. After two, a third round did so in 8 of 50 others, by 0.47 eV on average (23% of those formation energies) and up to 1.0. A state with fewer than two unpaired electrons had our DFT code's light search for lower electronic states, and its standard one lowered none of 180 such states. In 139 defects, VASP's r²SCAN levels on the same structures differed by 0.02 eV on average (0.8% of the first layer's HSE06 gap). In 73 cases drawn at random, a wider search from another seed found a passivated form over 0.1 eV lower in r²SCAN for 21, by up to 3.44 eV (74% of its binding energy). In 69 cases, VASP's r²SCAN binding energy on the same structures differed by 0.03 eV on average (0.5%).", "notes": ["The passivated site is the clean stack's own, which was built round this H.", "In each charge the search preferred forms in which the passivant stays as a cap on that atom. One with other bonds can be lower.", "Bare: A level within about 1 eV of an edge of amorphous Si₃N₄ may be that of a carrier which the glass traps by itself, beside the defect.", "With the passivant: No other charge was run, as no form had an orbital at the defect that could take one in that range. This cell can't show a shallow level."], "conventions": "Edges, levels and orbitals count from each functional's own valence edge of amorphous Si₃N₄, where that layer comes nearest to the bare defect. A built-in field makes that edge vary with depth, which moves any energy that changes the charge. A binding energy is what it takes to remove the passivant, and a reaction energy is negative where passivation gives energy off. An energy at an edge or at mid-gap has the Fermi level there in amorphous Si₃N₄, and each defect in its lowest held charge. Atoms keep their numbers in the clean stack, added ones follow those, and z runs across the layers. Each near atom is at its periodic image nearest the defect, so a bond may cross the cell's edge. An IAO charge is an atom's charge in our DFT code's intrinsic atomic orbitals.", "band_edges_eV": {"HSE06": {"amorphous Si₃N₄": {"valence": 0.0, "conduction": 4.44}, "amorphous SiO₂": {"valence": -2.42, "conduction": 5.05}}, "HISS": {"amorphous Si₃N₄": {"valence": 0.0, "conduction": 5.27}, "amorphous SiO₂": {"valence": -2.64, "conduction": 5.9}}, "TASK": {"amorphous Si₃N₄": {"valence": 0.0, "conduction": 4.51}, "amorphous SiO₂": {"valence": -2.35, "conduction": 6.15}}, "r²SCAN": {"amorphous Si₃N₄": {"valence": 0.0, "conduction": 3.55}, "amorphous SiO₂": {"valence": -2.19, "conduction": 4.18}}}, "binding_energy_eV": {"against a free H atom": {"with both in charge 0": {"HSE06": 4.1, "HISS": 4.18, "r²SCAN": 4.11}, "at the valence edge": {"HSE06": 2.99, "HISS": 2.66, "r²SCAN": 3.7}, "at mid-gap": {"HSE06": 4.1, "HISS": 4.18, "r²SCAN": 4.11}, "at the conduction edge": {"HSE06": 2.44, "HISS": 2.32, "r²SCAN": 2.77}}}, "reaction_energy_at_mid-gap_eV": {"exchanging atoms with H₂ molecules": {"HSE06": -1.84, "HISS": -1.92, "r²SCAN": -1.78}}, "effect on the gap of amorphous Si₃N₄": {"bare, it has a deep level in the gap; with the passivant, it is neutral across the gap": ["HSE06", "HISS", "r²SCAN"]}, "lowest_held_charges_as_the_Fermi_level_rises_through_that_gap": {"bare": {"HSE06": ["+1", "0", "−1"], "HISS": ["+1", "0", "−1"], "TASK": ["+1", "0", "−1"], "r²SCAN": ["+1", "0", "−1"]}, "passivated": {"HSE06": ["0"], "HISS": ["0"], "r²SCAN": ["0"]}}, "charge_transition_levels_eV": {"bare": {"+1/0": {"HSE06": 1.11, "HISS": 1.52, "TASK": 0.49, "r²SCAN": 0.42}, "0/−1": {"HSE06": 2.78, "HISS": 3.42, "TASK": 2.61, "r²SCAN": 2.21}}, "passivated": "No deep level was found."}, "agreement_of_the_functionals": {"spread_of_the_binding_energy_at_mid-gap": "0.08 eV, or 2% of HSE06's binding energy", "all_give_the_reaction_with_the_elements_one_sign": true, "all_give_one_effect_on_the_gap": true}, "bare_at_mid-gap_in_HSE06": [{"charge": "0", "net_spin_moment_mu_B": 1, "atoms": [{"atom": "Si94", "bonds_angstrom": {"N82": 1.719, "N28": 1.722, "N33": 1.766}, "bond_angles_degrees": [97.6, 108.9, 111.4], "iao_charge": 1.12, "iao_charge_in_the_clean_stack": 1.28}], "largest_move_of_a_host_atom_angstrom": {"within 5 Å": 0.09, "beyond": 0.01}, "hirshfeld_spins": {"Si94": 0.65}, "hyperfine_couplings_MHz": [{"atom": "Si94", "isotope": "Si-29", "isotropic": -873.9, "principal_values": [-1010.9, -806.0, -804.7]}, {"atom": "N33", "isotope": "N-14", "isotropic": 34.1, "principal_values": [30.4, 30.8, 40.9]}, {"atom": "N28", "isotope": "N-14", "isotropic": 21.2, "principal_values": [18.3, 18.6, 26.6]}, {"atom": "N82", "isotope": "N-14", "isotropic": 20.0, "principal_values": [17.1, 17.4, 25.7]}], "localised_orbitals": [{"eV": 0.42, "spin": "up", "filling": 1.0, "share_on_the_near_atoms": 0.93, "largest_shares": {"Si94": 0.53, "N33": 0.09}}, {"eV": 3.48, "spin": "down", "filling": 0.0, "share_on_the_near_atoms": 0.92, "largest_shares": {"Si94": 0.55}}], "included_correction_for_periodic_images_eV": 0.0}], "passivated_in_HSE06": [{"charge": "0", "net_spin_moment_mu_B": 0, "atoms": [{"atom": "Si94", "bonds_angstrom": {"H95": 1.469, "N82": 1.711, "N28": 1.716, "N33": 1.757}, "bond_angles_degrees": [98.0, 108.4, 109.5, 112.1, 113.8, 114.0], "iao_charge": 1.28, "iao_charge_in_the_clean_stack": 1.28}, {"atom": "H95", "bonds_angstrom": {"Si94": 1.469}, "iao_charge": -0.13, "iao_charge_in_the_clean_stack": -0.13}], "distances_across_the_defect_angstrom": {"Si94–H95": 1.47}, "largest_move_of_a_host_atom_angstrom": {"within 5 Å": 0.01, "beyond": 0.0}, "included_correction_for_periodic_images_eV": 0.0, "near_atoms_angstrom": {"H95": [-0.59, -0.25, -0.36], "Si94": [0.59, 0.25, 0.36], "N33": [1.78, -1.03, 0.44], "N82": [0.22, 0.88, 1.91], "N28": [1.52, 1.39, -0.51], "H89": [-0.01, -2.45, -1.27], "O196": [-2.33, 1.46, 0.51], "H83": [0.79, 1.7, 2.11], "Si151": [2.16, -1.55, -1.2], "N88": [0.83, -2.43, -1.81], "O209": [-1.93, -0.53, 2.48], "Si111": [2.15, 1.32, -2.11], "Si110": [-0.98, 0.66, 3.11], "Si109": [3.07, -0.67, 1.53], "N27": [2.5, -0.34, -2.46], "N42": [-0.68, 3.47, 0.82], "Si128": [3.09, 1.92, 0.06], "N72": [3.95, 0.73, 0.99], "O229": [2.76, -0.4, 3.11]}}], "hydrogen's_vibrations_in_r²SCAN": {"charge": "0", "stretches_with_only_that_bond's_atoms_moving_per_cm": [{"bond": "Si94–H95", "length_angstrom": 1.469, "with_H": {"harmonic": 2293, "anharmonic_fundamental": 2226}, "with_D": {"harmonic": 1650, "anharmonic_fundamental": 1615}}], "harmonic_modes_of_its_H_with_all_other_atoms_held_per_cm": [761, 866, 2257], "their_zero_point_energy_eV": {"H": 0.241, "D": 0.17}}, "run_times": ["r²SCAN relaxation in our DFT code, 8 runs (263 to 264 atoms): 37 to 135 s each on 16 vCPUs (AMD EPYC).", "search of the defect's forms with the learned potential PET-MAD, 2 runs (263 to 264 atoms): 204 to 359 s each on 16 vCPUs (AMD EPYC, Intel Xeon).", "r²SCAN single point with a search for lower states in our DFT code, 5 runs (263 to 264 atoms): 89 to 148 s each on 16 vCPUs (AMD EPYC).", "r²SCAN rough single points on the proposed forms in our DFT code, 3 runs (263 to 264 atoms): 17 to 85 s each on 16 vCPUs (AMD EPYC).", "HSE06 relaxation in our DFT code, 2 runs (264 atoms): 15 to 22 s each on one H200.", "HSE06 single point with a search for lower states in our DFT code, 5 runs (263 to 264 atoms): 28 to 32 s each on one H200.", "HSE06 relaxation in our DFT code, 3 runs (263 atoms): 174 to 485 s each on 16 vCPUs (AMD EPYC).", "HISS single point with a search for lower states in our DFT code (263 atoms): 49 s on one H100.", "HISS single point with a search for lower states in our DFT code, 4 runs (263 to 264 atoms): 43 to 62 s each on one H200.", "TASK single point with a search for lower states in our DFT code, 4 runs (263 to 264 atoms): 89 to 136 s each on 16 vCPUs (AMD EPYC).", "relaxations with a learned potential, and not DFT (264 atoms): 8 s on one shared H100.", "r²SCAN displacements of hydrogen in our DFT code (264 atoms): 294 s on 16 vCPUs (AMD EPYC)."]}